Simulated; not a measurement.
{"formula": "P2Se", "space_group": "P2_1/m", "property": "lattice thermal conductivity", "of": {"temperature_K": 600}, "method": {"name": "the phonons' Boltzmann equation with three-phonon, four-phonon and isotope scattering, and wave-like tunnelling between branches, on forces from r²SCAN+rVV10", "program": "The DFT code, phono3py 4.13 and FourPhonon 1.3, with our own scripts for the force constants", "known_error": "In our test of r²SCAN+rVV10 near 300 K on 14 crystals of layers or chains, and none of molecules, it was typically a factor of 1.4 from the measured value, and mostly too high."}, "notes": ["The conductivity is a mean over directions, for the perfect lattice as it is at 0 K, whether or not that survives to this temperature.", "The force constants were fitted to the forces in 244 randomly displaced supercells, with Born charges found by perturbation theory with r²SCAN.", "Across weak bonds the value is the least sure: in three layered crystals, other random supercells moved it by 11 to 24%, and the ratio of the best direction to the worst by up to 37%.", "The strongest bonds set the cubic forces' share, which says little of a loosely held atom.", "The carriers' medians are weighted by the heat that each mode carries, and that of the free path needn't be the product of the other two. These medians follow whichever modes still carry the heat, so more scattering can raise them.", "The carriers' speed along a direction is only its part that way, and the figures that name no direction are of the mean.", "Branches are counted from the lowest at each wavevector.", "The phonons' mesh has 1,881 wavevectors, and a listed mode's share of the heat is that of all its equivalent wavevectors together. The modes nearest Γ also stand for the longer waves that the mesh misses, so their shares, and those of the lowest frequencies, depend on the mesh.", "Tunnelling between branches is in the conductivity, and is left out of the shares of the heat and of the medians.", "An element's sites are numbered in the order in which the structure lists them.", "Wavevectors q are in the reciprocal axes of the conventional cell."], "caution": "The crystal's structure or ground state is in some doubt; see the notes after the results.", "values": {"conductivity_W_per_m_K": 4.3, "conductivity_by_axis_W_per_m_K": {"a": 2.3, "b": 10, "c": 0.9}, "principal_conductivities_W_per_m_K": [0.71, 2.3, 10], "isotopically_pure_conductivity_W_per_m_K": 4.4, "conductivity_in_100_nm_grains_W_per_m_K": 3.3, "conductivity_by_axis_within_one_100_nm_grain_W_per_m_K": {"a": 1.7, "b": 7.8, "c": 0.57}, "frequency_below_which_heat_is_carried_in_100_nm_grains_cm-1": {"50%": 86, "90%": 208}, "percent_of_heat_by_the_lowest_three_branches_in_100_nm_grains": 57, "lattice_thermal_diffusivity_mm2_per_s": 2.3, "isochoric_heat_capacity_MJ_per_m3_K": 1.88, "heat_carriers": {"median_free_path_nm": 18, "median_speed_km_per_s": 2.5, "median_lifetime_ps": 6.0, "percent_of_heat_capacity_that_carries_half_the_heat": 2.5}, "heat_carriers_along_the_best_direction": {"median_speed_km_per_s": 2.5, "median_lifetime_ps": 5.2, "percent_of_heat_capacity_that_carries_half_the_heat": 2.4}, "heat_carriers_along_the_worst_direction": {"median_speed_km_per_s": 1.3, "median_lifetime_ps": 27, "percent_of_heat_capacity_that_carries_half_the_heat": 0.12}, "frequency_below_which_heat_is_carried_cm-1": {"50%": 62, "90%": 191}, "percent_of_heat_by_frequency_cm-1": {"0 to 50": 40, "50 to 100": 24, "100 to 150": 19, "150 to 200": 6, "200 to 250": 3, "250 to 300": 2, "over 300": 4}, "percent_of_heat_by_branch": {"1": 18, "2": 18, "3": 30, "4": 9, "5": 3, "6": 5, "7 to 18": 17}, "modes_that_carry_the_most_heat": [{"branch": 3, "at": "q = (0, 1/19, 1/9)", "equivalent_wavevectors": 4, "frequency_cm-1": 38, "speed_km_per_s": 6.0, "lifetime_ps": 31, "percent_of_heat": 3.0}, {"branch": 3, "at": "q = (0, 1/19, 0)", "equivalent_wavevectors": 2, "frequency_cm-1": 35, "speed_km_per_s": 6.5, "lifetime_ps": 30, "percent_of_heat": 1.9}, {"branch": 3, "at": "q = (1/11, 1/19, 0)", "equivalent_wavevectors": 4, "frequency_cm-1": 43, "speed_km_per_s": 5.6, "lifetime_ps": 17, "percent_of_heat": 1.5}, {"branch": 3, "at": "q = (1/11, 1/19, −1/9)", "equivalent_wavevectors": 4, "frequency_cm-1": 44, "speed_km_per_s": 5.4, "lifetime_ps": 16, "percent_of_heat": 1.2}, {"branch": 1, "at": "q = (0, 1/19, 0)", "equivalent_wavevectors": 2, "frequency_cm-1": 16, "speed_km_per_s": 3.0, "lifetime_ps": 83, "percent_of_heat": 1.1}, {"branch": 2, "at": "q = (0, 1/19, 0)", "equivalent_wavevectors": 2, "frequency_cm-1": 18, "speed_km_per_s": 3.4, "lifetime_ps": 64, "percent_of_heat": 1.1}, {"branch": 2, "at": "q = (0, 1/19, 1/9)", "equivalent_wavevectors": 4, "frequency_cm-1": 20, "speed_km_per_s": 3.0, "lifetime_ps": 46, "percent_of_heat": 1.1}, {"branch": 3, "at": "q = (0, 1/19, 2/9)", "equivalent_wavevectors": 4, "frequency_cm-1": 45, "speed_km_per_s": 5.1, "lifetime_ps": 18, "percent_of_heat": 1.0}], "heat_capacity_weighted_anharmonic_linewidth_percent_of_frequency": 2.0, "cubic_forces_at_classical_thermal_displacements_percent_of_harmonic": 22, "four_phonon_percent_of_heat_carrying_phonons_scattering": 15, "tunnelling_percent_of_conductivity": 2}, "structure": {"cell": {"a": 5.281, "b": 3.391, "c": 7.474, "beta": 107.5}, "sites": [["P", "2e", -0.1186, 0.25, 0.367], ["P", "2e", 0.4683, 0.25, 0.3952], ["Se", "2e", 0.189, 0.25, 0.8541]], "relaxed_in": "r²SCAN+rVV10", "starting_structure": "a calculated one from the Alexandria database"}, "ground_state": {"method": "r²SCAN+rVV10", "program": "dft", "energy_above_hull_meV_per_atom": 38, "magnetic_order": "none"}, "notes_on_the_results": {"notes": ["The direction of the lowest principal value lies 3° from the normal to a and b.", "The conductivity would be 23% higher without four-phonon scattering, and 6% lower in the relaxation-time approximation.", "Our own correction for the longest sound waves, which phono3py's mesh samples poorly, gives 8% of the conductivity.", "The grains' walls are taken to scatter every phonon. The conductivity in grains includes 0.10 W/(m K) of tunnelling, which was calculated again with the walls' scattering added to the modes' widths. The values by axis within one grain include tunnelling.", "By the fitted force constants, the lowest optical mode at Γ is 79 cm⁻¹, moving the atoms mostly along a, with 96% of its kinetic energy on Se; and the lowest mode of the waves that double the cell, at q = (0, 0, 1/2), is 31 cm⁻¹, moving the atoms mostly along a, with 53% of its kinetic energy on Se and 47% on P (24% on P2 and 23% on P1). Under 40 cm⁻¹ the fit can be off by tens of cm⁻¹, and can hide a weak instability. A mode can be low because its atoms are heavy, so these shares needn't show which atom is held most loosely.", "A separate calculation of its harmonic spectrum, by frozen waves, found no imaginary mode at its own wavevectors.", "The remaining notes are on the crystal's structure and ground state.", "The crystal's relaxation moved far from the starting structure.", "In r²SCAN+rVV10, a gap as narrow as this crystal's is often half the real one, or less."]}, "run_times": {"this_property": ["Drawing of randomly displaced supercells: 1 s on 4 vCPUs (Intel Xeon).", "r²SCAN+rVV10 single point, 248 runs: from 5 s (18 atoms, 48 k-points) to 35 s (30 atoms, 48 k-points) on 16 vCPUs, summing to 51 min.", "r²SCAN DFPT permittivity and Born charges with their ground state (6 atoms, 288 k-points, 1,152-point k-mesh for the density and further k-points of its own for the field's response): 85 s on 16 vCPUs (Intel Xeon).", "phono3py and FourPhonon, phonon Boltzmann transport with three-phonon scattering and randomly sampled four-phonon processes, after a fit of force constants to given forces (6 atoms, 1,881 three-phonon q-points): 4.4 min on 16 vCPUs (Intel Xeon).", "Together these used 15 vCPU-hours."]}}